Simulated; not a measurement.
{"formula": "CuAlBr4", "space_group": "P-42c", "property": "piezoelectric response", "method": {"name": "r²SCAN+rVV10, from the Berry phases and stresses of strained cells, the Born charges and the vibrations at Γ, at 0 K, with the response to a field in r²SCAN", "program": "dft", "known_error": "In our tests of r²SCAN on three crystals like wurtzite, d₃₃ was 2 to 20% from the measured one, and a soft crystal's coefficients, or those whose electrons' and atoms' parts largely cancel, can be much further off."}, "notes": ["The coefficients are the independent ones of one domain, in Voigt's notation, with x along a and y in the plane of a and b. e is for a held strain, and d for a free crystal. Both change sign in the inverted crystal.", "The remaining notes are on the crystal's structure and ground state.", "r²SCAN+rVV10 puts Cu's and Ag's filled d levels too high, so such a compound's gap is typically 1 to 2 eV too narrow, and can close."], "caution": "Some of these results are doubtful; see the notes after them.", "structure": {"cell": {"a": 5.617, "c": 10.573}, "sites": [["Cu", "2e", 0, 0, 0], ["Al", "2b", 0.5, 0, 0.25], ["Br", "8n", 0.2479, 0.265, 0.6267]], "relaxed_in": "r²SCAN+rVV10", "starting_structure": "a measured one from the Crystallography Open Database"}, "values": {"largest_longitudinal_e_C_per_m2": 0.11, "largest_longitudinal_d_pC_per_N": 4.3, "largest_shear_d_pC_per_N": 11.7, "size_of_hydrostatic_d_pC_per_N": 0.0, "largest_longitudinal_g_mV_m_per_N": 98.5, "largest_thickness_coupling_k2_percent": 0.7, "largest_shear_thickness_coupling_k2_percent": 1.7, "largest_clamped_film_e31f_C_per_m2": 0.1, "largest_harvesting_figure_GPa": 0.22, "e_C_per_m2": {"e14": 0.09, "e36": 0.1}, "d_pC_per_N": {"d14": 5.4, "d36": 11.7}, "elastic_constants_GPa": {"C11": 25.4, "C12": 9.5, "C13": 17.2, "C33": 31.9, "C44": 15.9, "C66": 8.9}}, "ground_state": {"method": "r²SCAN+rVV10", "program": "dft", "energy_above_hull_meV_per_atom": 0, "magnetic_order": "none"}, "notes_on_the_results": {"notes": ["The longitudinal e is largest in size along (x, y, z) = (0.58, 0.58, 0.58), at +0.11 C/m². Of that, −0.28 comes from the electrons with the atoms held, and +0.39 from the atoms' shifts.", "A plate's most nearly longitudinal thickness vibration has a coupling k² of up to 0.7%, with the plate's normal along (x, y, z) = (0.63, 0.63, 0.47). Along it, the static permittivity with the cell held is 4.8, and the stiffness against stretching is 34 GPa. A shear thickness vibration's k² is up to 1.7%, with the normal along (x, y, z) = (0.77, 0.00, 0.63). Its motion is along (x, y, z) = (0.00, 1.00, 0.00), with an e of 0.09 C/m² in size and a stiffness at zero field of 11.7 GPa. The static permittivity along that normal is 5.0.", "In a film that its substrate holds in the plane, the transverse coefficient e₃₁,f, which is the charge on its faces for a stretch in the plane, is up to 0.10 C/m² in size, with the film's normal along c. With that normal, e₃₁,f is −0.10 C/m² for a stretch along (x, y, z) = (0.71, −0.71, 0.00), against +0.10 for one across that. Of the −0.10, +0.27 comes from the electrons with the atoms held, and −0.37 from the atoms' shifts, to which the vibration at 375 cm⁻¹ (82% Al and 18% Br, by kinetic energy) gives −0.30. The harvesting figure e₃₁,f²/ε is up to 0.22 GPa, with the normal along c, where the film's relative permittivity is 5.7.", "In size, the largest longitudinal d is 4.3 pC/N, along (x, y, z) = (0.58, 0.58, 0.58). The largest voltage coefficient g of a plate with electrodes on its faces, which is d over the free crystal's permittivity, both along its normal, is 98.5 mV m/N, along (x, y, z) = (0.59, 0.59, 0.55). The largest shear coefficient of any cut is 11.7 pC/N in size, with the field along c, and the shear in the plane normal to the field. The crystal isn't polar, so an equal pressure on all sides gives no polarisation.", "The electrons' and the atoms' parts largely cancel, so e and the figures that follow from it are rough."]}, "run_times": {"this_property": ["r²SCAN+rVV10 finite-difference Γ-point phonons with their ground state (12 atoms, 75 k-points): 59 s on 16 vCPUs (AMD EPYC).", "r²SCAN DFPT permittivity and Born charges with their ground state (12 atoms, 75 k-points, further k-points of its own for the field's response): 14 s on 16 vCPUs (AMD EPYC).", "r²SCAN+rVV10 single point with Berry-phase polarisation, 5 runs (12 atoms, 75 k-points): 13 to 18 s each on 4 vCPUs (AMD EPYC), summing to 81 s.", "Together these used 25 vCPU-minutes."]}}